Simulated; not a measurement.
{"formula": "Rb2TeCl6", "space_group": "Fm-3m", "property": "Bader charges", "method": {"name": "r²SCAN+rVV10, with Bader's analysis of the density", "program": "our DFT code", "known_error": "In our tests on over 100 crystals, our DFT code's and VASP's mean charges of an element differed by 0.01 e in the median, and by about 0.3 e at most, in perchlorates, where our DFT code's match a calculation with all the electrons."}, "notes": ["A Bader charge is not an oxidation state: in a salt it's usually smaller, and in an alloy it also counts how the atoms share the space.", "Our own script averages the atoms' charges, and gives any maximum of the density on a bond between two like atoms of a non-metal or metalloid to those atoms.", "The values leave out spin–orbit coupling.", "The remaining notes are on the crystal's structure and ground state.", "The gap of a halide in r²SCAN+rVV10 is typically 25 to 35% too narrow, by our tests.", "With spin–orbit coupling a gap in r²SCAN+rVV10 is usually too narrow, so it needn't be nearer the real one than the gap without."], "caution": "The crystal's structure or ground state is in some doubt; see the notes after the results.", "values": {"mean_charges_e": {"Rb": 0.89, "Te": 1.82, "Cl": -0.6}, "mean_basin_volumes_Å3": {"Rb": 28.3, "Te": 16.6, "Cl": 31.3}}, "structure": {"cell": {"a": 10.145}, "sites": [["Rb", "8c", 0.25, 0.25, 0.25], ["Te", "4a", 0, 0, 0], ["Cl", "24e", 0.2507, 0, 0]], "relaxed_in": "r²SCAN+rVV10", "starting_structure": "a measured one from the Crystallography Open Database"}, "ground_state": {"method": "r²SCAN+rVV10", "program": "our DFT code", "energy_above_hull_meV_per_atom": 0, "magnetic_order": "none"}, "notes_on_the_results": {"notes": ["The remaining notes are on the crystal's structure and ground state.", "Only estimates put some other structures of this formula higher, so one may still be lower. They rest on stored DFT results in our DFT code's r²SCAN, shifted by a fit to the scale of our DFT code's r²SCAN+rVV10. Only the shift depends on structures that a learned potential relaxed."]}, "run_times": {"this_property": ["Our DFT code, r²SCAN+rVV10 single point with Bader charges (9 atoms, 6×6×6 k-mesh): 15 s on 4 vCPUs (AMD EPYC)."]}}